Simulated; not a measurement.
{"material": "amorphous Hf₅₈Si₃₄Ta₈ oxide", "family": "amorphous high-κ oxides", "design": {"base": "Hf", "second": "Si", "second_percent": 34, "third": "Ta", "third_percent": 8, "fourth": null, "fourth_percent": 0, "nitrogen": 0}, "nominal_atomic_percent": {"Hf": 19.08, "O": 67.11, "Si": 11.18, "Ta": 2.63}, "method": "One cell of this glass, which learned potentials quenched from the melt and DFT then relaxed. One cell's values scatter about the glass's. Springs kept the hot anions from pairing. So fast a quench leaves more disorder than a real glass has, and the composition may really crystallise or unmix. VASP then calculated the cells in r²SCAN+rVV10 at one k-point, without spin. A cell counts as relaxed if no force is over 0.15 eV/Å. A learned potential proposes how the ions follow a strain or a field, and directions in which it slides are pinned. That can leave one cell's modulus a fifth too high. The moduli are Voigt's averages, an upper bound. Neighbours are counted within 1.32 times the cation's usual distance to its three nearest anions, and their means are over the cations. The mean bond length averages each kind of bond's median. The formation energy is from the elements' crystals and molecules, whose runs had their own cutoff and k-meshes, with no correction. The electrons' responses are plain r²SCAN's. The spectrum is of independent electrons on a finer mesh, with the empty bands raised by HSE06's shift. Tauc's line is fitted where α is 30,000 to 200,000 per cm, and no gap is given where it ends well below the cells' lowest transitions. The index is at 633 nm, from ε∞ in a finite field, with that spectrum's dispersion.", "check_against_measurements": {"summary": "Against measurements on dense films and bulk glasses of oxides and oxynitrides, this method's mean error, and its root-mean-square error in a change, were: density 1% low and 5% (45 cases); Young's modulus 18% low and 21% (29 cases); index 1% high and 3% (34 cases); dielectric constant κ 3% low and 37% (76 cases); Tauc gap 13% low and 23% (31 cases, and 1 with no value). Over amorphous materials of all sorts, they were 1% high and 2% for 50 bond lengths, and 1% high and 13% for 53 coordination numbers. No formation energy or thermal conductivity was compared.", "properties": {"density": {"bar": "met", "least_change_taken_as_resolved": "12%"}, "Young's modulus": {"bar": "missed, with an error in a change of 21% (23% among films), against a bar of 11% and 64% for predicting no change", "least_change_taken_as_resolved": "26%"}, "refractive index": {"bar": "missed, with an error in a change of 4.1% among films, against a bar of 3.5% and 19% for predicting no change", "least_change_taken_as_resolved": "7%"}, "dielectric constant κ": {"bar": "missed, with an error in a change of 37% (45% among films), against a bar of 15% and 90% for predicting no change", "least_change_taken_as_resolved": "57%"}, "Tauc gap": {"bar": "missed, with an error in a change of 23%, against a bar of 9% and 39% for predicting no change", "least_change_taken_as_resolved": "26%"}, "mean bond length": {"bar": "missed, with an error in a change of 2.7% among films, against a bar of 2% and 22% for predicting no change", "least_change_taken_as_resolved": "4%"}, "mean coordination number": {"bar": "missed, with an error in a change of 13% (15% among films), against a bar of 10% and 69% for predicting no change", "least_change_taken_as_resolved": "17%"}}}, "atoms_in_the_cell": {"Hf": 19, "O": 65, "Si": 11, "Ta": 2}, "density_g_per_cm3": 6.802, "youngs_modulus_gpa": 114.562, "mean_coordination": 5.438, "mean_bond_length_angstrom": 1.984, "formation_energy_ev_per_atom": -3.385, "static_dielectric_constant": 12.303, "refractive_index": 1.89, "tauc_gap_ev": 5.063, "bulk_modulus_gpa": 98.324, "shear_modulus_gpa": 43.866, "electronic_dielectric_constant": 3.482, "hse06_gap_between_levels_at_gamma_ev": 4.888, "failures": [], "structure_from_the_learned_potential": {"cubic_cell_side_angstrom": 10.785, "positions_angstrom": {"Hf": [[0.003, 3.485, 9.49], [0.063, 0.993, 6.626], [5.944, 3.94, 5.134], [2.435, 5.222, 1.094], [8.045, 2.517, 7.592], [7.0, 7.166, 9.749], [3.827, 7.129, 6.01], [0.938, 9.674, 10.043], [10.294, 10.058, 2.425], [8.28, 9.887, 7.665], [6.629, 7.838, 5.389], [3.453, 10.508, 1.256], [0.883, 8.779, 5.613], [4.866, 1.612, 7.057], [2.358, 8.021, 2.866], [5.333, 7.153, 2.383], [2.307, 3.147, 5.64], [9.999, 7.246, 8.64], [7.922, 0.549, 4.416]], "O": [[10.231, 5.058, 5.542], [2.957, 9.095, 6.124], [0.368, 7.191, 6.843], [7.882, 0.974, 0.676], [6.311, 5.275, 9.781], [10.015, 9.216, 8.834], [6.206, 2.892, 0.393], [10.122, 2.589, 7.821], [7.862, 4.289, 6.56], [8.637, 0.708, 8.953], [9.463, 8.181, 1.651], [1.462, 9.531, 1.408], [4.01, 8.537, 1.624], [8.119, 7.59, 8.032], [9.79, 0.656, 3.746], [3.409, 3.594, 1.333], [0.44, 7.59, 10.296], [8.911, 6.453, 10.25], [4.994, 10.375, 10.716], [7.487, 9.66, 5.575], [1.088, 6.654, 1.988], [1.063, 0.302, 8.414], [9.147, 5.704, 2.177], [8.77, 0.978, 6.38], [8.201, 3.401, 1.841], [0.503, 2.491, 5.49], [8.175, 9.905, 2.721], [1.946, 5.01, 6.24], [6.23, 0.108, 7.725], [5.012, 7.766, 9.494], [3.183, 6.726, 7.831], [8.297, 6.765, 5.586], [4.125, 1.28, 2.19], [2.763, 8.798, 9.438], [10.123, 9.732, 6.428], [6.087, 2.832, 8.484], [6.904, 1.51, 2.977], [7.018, 9.275, 9.325], [2.995, 9.931, 3.531], [0.389, 8.786, 3.696], [1.503, 0.037, 5.416], [3.909, 0.538, 8.579], [8.262, 3.535, 9.421], [5.347, 8.264, 6.883], [0.458, 4.864, 0.286], [4.247, 0.6, 5.436], [5.481, 5.878, 5.559], [7.875, 4.589, 4.136], [7.194, 7.657, 3.344], [5.158, 3.493, 3.411], [4.865, 7.914, 4.199], [2.18, 7.25, 4.722], [6.633, 2.089, 5.859], [3.532, 6.199, 2.485], [10.145, 2.129, 10.718], [3.106, 6.193, 10.38], [6.874, 7.983, 0.936], [2.631, 1.937, 7.266], [10.77, 5.245, 8.203], [1.816, 2.755, 9.429], [2.665, 2.92, 3.728], [10.081, 10.475, 0.354], [6.45, 5.474, 2.054], [2.311, 0.48, 10.48], [4.362, 3.408, 6.167]], "Si": [[7.915, 8.424, 2.126], [8.636, 5.228, 5.486], [7.838, 4.821, 2.482], [3.069, 10.389, 5.088], [3.428, 7.316, 9.286], [2.362, 1.275, 8.886], [0.508, 5.545, 6.668], [3.881, 2.801, 2.672], [6.662, 3.687, 9.803], [9.156, 0.9, 10.499], [7.19, 2.165, 1.517]], "Ta": [[10.309, 6.465, 0.898], [5.187, 9.775, 9.004]]}}, "structure_relaxed_by_dft": {"cubic_cell_side_angstrom": 10.759, "positions_angstrom": {"Hf": [[10.743, 3.483, 9.473], [0.06, 0.999, 6.606], [5.945, 3.936, 5.135], [2.413, 5.189, 1.103], [8.017, 2.498, 7.579], [6.988, 7.154, 9.71], [3.807, 7.1, 6.008], [0.931, 9.646, 10.017], [10.282, 10.049, 2.418], [8.255, 9.861, 7.637], [6.61, 7.809, 5.391], [3.451, 10.472, 1.257], [0.878, 8.769, 5.592], [4.844, 1.628, 7.058], [2.353, 7.985, 2.866], [5.315, 7.124, 2.379], [2.316, 3.139, 5.613], [9.975, 7.232, 8.598], [7.903, 0.541, 4.416]], "O": [[10.23, 5.045, 5.508], [2.956, 9.074, 6.11], [0.373, 7.178, 6.819], [7.832, 0.95, 0.663], [6.274, 5.271, 9.75], [9.983, 9.194, 8.814], [6.171, 2.885, 0.393], [10.089, 2.578, 7.805], [7.86, 4.278, 6.542], [8.615, 0.709, 8.922], [9.447, 8.172, 1.649], [1.463, 9.509, 1.404], [4.007, 8.506, 1.622], [8.093, 7.565, 7.973], [9.778, 0.656, 3.76], [3.427, 3.583, 1.316], [0.449, 7.568, 10.252], [8.892, 6.444, 10.211], [4.982, 10.337, 10.692], [7.464, 9.633, 5.574], [1.081, 6.635, 1.986], [1.054, 0.298, 8.396], [9.124, 5.688, 2.169], [8.746, 0.977, 6.357], [8.184, 3.372, 1.818], [0.5, 2.513, 5.485], [8.158, 9.891, 2.732], [1.972, 5.013, 6.206], [6.216, 0.124, 7.707], [5.005, 7.741, 9.479], [3.154, 6.704, 7.829], [8.296, 6.747, 5.54], [4.152, 1.268, 2.18], [2.772, 8.789, 9.419], [10.095, 9.71, 6.417], [6.06, 2.832, 8.461], [6.882, 1.509, 2.984], [7.009, 9.247, 9.297], [2.996, 9.903, 3.518], [0.391, 8.769, 3.679], [1.507, 0.05, 5.406], [3.891, 0.535, 8.562], [8.235, 3.532, 9.404], [5.32, 8.258, 6.893], [0.451, 4.85, 0.284], [4.244, 0.62, 5.418], [5.487, 5.873, 5.575], [7.866, 4.556, 4.118], [7.166, 7.654, 3.343], [5.159, 3.493, 3.406], [4.844, 7.88, 4.205], [2.161, 7.238, 4.726], [6.616, 2.093, 5.859], [3.511, 6.174, 2.497], [10.106, 2.123, 10.702], [3.099, 6.183, 10.386], [6.863, 7.957, 0.928], [2.622, 1.936, 7.252], [10.748, 5.226, 8.171], [1.799, 2.758, 9.411], [2.66, 2.897, 3.698], [10.05, 10.441, 0.348], [6.435, 5.455, 2.043], [2.299, 0.483, 10.465], [4.353, 3.415, 6.154]], "Si": [[7.893, 8.413, 2.122], [8.634, 5.209, 5.457], [7.822, 4.79, 2.467], [3.072, 10.37, 5.074], [3.423, 7.294, 9.283], [2.348, 1.274, 8.879], [0.526, 5.535, 6.64], [3.894, 2.789, 2.656], [6.63, 3.688, 9.783], [9.119, 0.89, 10.474], [7.153, 2.145, 1.512]], "Ta": [[10.278, 6.461, 0.894], [5.168, 9.75, 8.966]]}}, "run_times": ["melt and quench on the learned potential PET-MAD-S 1.6 (with VASP's single points, to correct its pressure), 6 runs (97 to 104 atoms): 3,607 to 11,008 s each on 4 vCPUs (AMD EPYC, Intel Xeon).", "r²SCAN+rVV10 relaxation in VASP, 6 runs (97 to 104 atoms): 282 to 589 s each on 16 vCPUs (AMD EPYC, Intel Xeon).", "r²SCAN response to a field in VASP, 4 runs (97 to 104 atoms): 1,844 to 4,782 s each on 16 vCPUs (AMD EPYC).", "r²SCAN+rVV10 force constants in VASP, 4 runs (97 to 104 atoms): 622 to 892 s each on 16 vCPUs (AMD EPYC).", "r²SCAN+rVV10 elastic constants in VASP, 6 runs (97 to 104 atoms): 1,134 to 1,559 s each on 16 vCPUs (AMD EPYC).", "HSE06 levels in VASP, 4 runs (97 to 104 atoms): 185 to 827 s each on 16 vCPUs (AMD EPYC).", "r²SCAN optical spectrum in VASP, 4 runs (97 to 104 atoms): 738 to 924 s each on 16 vCPUs (AMD EPYC)."]}